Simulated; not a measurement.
{"formula": "TaClF8", "space_group": "Pcca", "property": "Bader charges", "method": {"name": "r²SCAN+rVV10, with Bader's analysis of the density", "program": "our DFT code", "known_error": "In our tests on over 100 crystals, our DFT code's and VASP's mean charges of an element differed by 0.01 e in the median, and by about 0.3 e at most, in perchlorates, where our DFT code's match a calculation with all the electrons."}, "notes": ["Sites are numbered by element in the order of the structure's list, and are given only where an element's atoms differ by 0.05 e or more.", "A Bader charge is not an oxidation state: in a salt it's usually smaller, and in an alloy it also counts how the atoms share the space.", "Our own script averages the atoms' charges, and gives any maximum of the density on a bond between two like atoms of a non-metal or metalloid to those atoms.", "The values leave out spin–orbit coupling.", "The remaining notes are on the crystal's structure and ground state.", "In a crystal of molecules, the gap in r²SCAN+rVV10 was typically 35 to 45% narrower than by G₀W₀ in our tests."], "structure": {"cell": {"a": 9.674, "b": 5.757, "c": 10.347}, "sites": [["Ta", "4c", 0, 0.3976, 0.25], ["Cl", "4d", 0.25, 0, 0.0326], ["F", "8f", 0.1016, 0.3718, 0.4051], ["F", "8f", 0.1204, 0.3791, 0.6847], ["F", "8f", 0.116, 0.144, 0.1804], ["F", "8f", 0.1475, 0.1118, 0.9283]], "relaxed_in": "r²SCAN+rVV10", "starting_structure": "a measured one from the Crystallography Open Database"}, "values": {"mean_charges_e": {"Ta": 3.28, "Cl": 1.49, "F": -0.6}, "charges_of_unlike_sites_e": {"F1": -0.68, "F2": -0.65, "F3": -0.67, "F4": -0.39}, "mean_basin_volumes_Å3": {"Ta": 8.7, "Cl": 13.7, "F": 15.1}}, "ground_state": {"method": "r²SCAN+rVV10", "program": "our DFT code", "energy_above_hull_meV_per_atom": 0, "magnetic_order": "none"}, "notes_on_the_results": {"notes": ["The remaining notes are on the crystal's structure and ground state.", "Its volume ends 7% smaller than in the measured structure from which it began. The calculation leaves out thermal and zero-point expansion."]}, "run_times": {"this_property": ["Our DFT code, r²SCAN+rVV10 single point with Bader charges (40 atoms, 72 k-points): 33 s on 16 vCPUs (Intel Xeon)."]}}